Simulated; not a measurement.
{"formula": "BaF2", "space_group": "Pnma", "property": "effective masses", "method": {"name": "r²SCAN without spin–orbit coupling or phonons, as the bare bands' conductivity masses, averaged over each edge's carriers at 300 K", "program": "The DFT code and BoltzTraP2 26.3.1", "known_error": "We have no test on bands as narrow as its holes', whose masses depend strongly on the functional, and whose real carriers often hop as small polarons, while in our tests the electrons' masses of 12 semiconductors were 8% off HSE06's."}, "notes": ["A carrier's mass is the harmonic mean over directions.", "The distance to the next band is the least at one k-point, among the states within 0.1 eV of the edge.", "The remaining notes are on the crystal's structure and ground state.", "A real form can lie above another if it is made at high pressure or temperature. DFT can also misrank two forms, as r²SCAN puts rutile above anatase, and hcp Co above bcc.", "The gap of a halide in r²SCAN is typically 25 to 35% too narrow, by our tests."], "structure": {"cell": {"a": 6.692, "b": 4.042, "c": 7.929}, "sites": [["Ba", "4c", 0.2492, 0.25, 0.1161], ["F", "4c", 0.3578, 0.25, 0.4308], ["F", "4c", 0.4699, 0.25, 0.8305]], "relaxed_in": "r²SCAN", "starting_structure": "a calculated one from the Materials Project"}, "values": {"electron_mass_mₑ": 0.78, "electron_masses_by_direction_mₑ": {"along b": 0.63, "along c": 0.88, "along a": 0.9}, "electron_density_of_states_mass_mₑ": 0.79, "effective_density_of_conduction_states_at_300_K_per_cm3": 1.7e+19, "conduction_bottom_at": "Γ", "distance_to_the_next_conduction_band_eV": 0.21, "hole_mass_mₑ": 5.7, "hole_masses_by_direction_mₑ": {"along b": 4.9, "along c": 5.5, "along a": 7.2}, "hole_density_of_states_mass_mₑ": 8.1, "effective_density_of_valence_states_at_300_K_per_cm3": 5.8e+20, "valence_top_at": "Γ", "distance_to_the_next_valence_band_eV": 0.0}, "ground_state": {"method": "r²SCAN", "program": "dft", "energy_above_hull_meV_per_atom": 20, "magnetic_order": "none"}, "notes_on_the_results": {"notes": ["The remaining notes are on the crystal's structure and ground state.", "The crystal lies 20 meV per atom above another structure of this formula, a measured one (COD 9009004) in space group Fm-3m."]}, "run_times": {"this_property": ["r²SCAN single point with band energies, 2 runs (12 atoms, 54 k-points): 10 s (bands at 54 k-points) and 11 s (bands at 41 k-points) on 4 vCPUs (AMD EPYC).", "r²SCAN single point with band energies, 4 runs (12 atoms, 54 k-points): from 7 s to 16 s (both of those: bands at 320 k-points) on 16 vCPUs (AMD EPYC), summing to 44 s.", "BoltzTraP2, band interpolation and Boltzmann transport (12 atoms, 16 bands, 592 irreducible k-points): 22 s on 4 vCPUs (Intel Xeon).", "Together these used 15 vCPU-minutes."]}}